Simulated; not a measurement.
{"formula": "CaNbF6", "space_group": "C2/m", "property": "dielectric response", "method": {"name": "r²SCAN finite displacements for the vibrations and the Born charges, by forces and Berry phases, and HSE06 perturbation theory for the electronic permittivity, at 0 K, in its magnetic order", "program": "dft", "known_error": "In our tests of this method on magnetic insulators in which HSE06 gave a value, most of them with a U, the electronic permittivity was typically 5% from the measured one (12 crystals, whose mean errors reached 10%), and the static one typically 7% (15, many measured at room temperature, whose mean errors reached 21%), but no tested crystal had a moment on a 4d or 5d metal."}, "notes": ["Perturbation theory here doesn't take r²SCAN with spin, so the electronic permittivity is HSE06's, on the same structure.", "The indices and the reflectance, at normal incidence, hold well below the gap and above the vibrations, and the polarisability is by Clausius and Mossotti's relation. A single permittivity is a mean over directions, and the single index and the reflectance follow from the mean electronic permittivity. The principal indices are listed lowest first, and the birefringence is their spread.", "Tensors have x along a and y in the plane of a and b, and a Born tensor is that of the atom at its site's listed position, with a row for each direction of the field. An element's sites are numbered in the structure's order.", "The listed frequencies are harmonic, at Γ and transverse, with each degenerate set given once. Stability away from Γ wasn't calculated.", "The remaining notes are on the crystal's structure and ground state.", "r²SCAN can choose the wrong magnetic order, or give one to a crystal that really has none."], "caution": "Some of these results are doubtful; see the notes after them.", "values": {"static_permittivity": 5.35, "electronic_permittivity": 1.92, "ionic_permittivity": 3.43, "refractive_index": 1.38, "principal_refractive_indices": [1.379, 1.388, 1.388], "birefringence": 0.009, "reflectance_below_the_gap": 0.026, "electronic_polarisability_Å3_per_formula_unit": 8.45, "static_permittivity_tensor": [[5.04, 0, 0.19], [0, 5.57, 0], [0.19, 0, 5.44]], "electronic_permittivity_tensor": [[1.9, 0, 0.01], [0, 1.93, 0], [0.01, 0, 1.92]], "born_charges_e": [{"site": "Ca", "mean": 2.69, "tensor": [[2.66, 0, -0.01], [0, 2.7, 0], [0.03, 0, 2.7]]}, {"site": "Nb", "mean": 4.35, "tensor": [[4.08, 0, 0.17], [0, 4.51, 0], [0.15, 0, 4.46]]}, {"site": "F1", "mean": -1.17, "tensor": [[-1.74, 0, -0.9], [0, -0.62, 0], [-0.85, 0, -1.16]]}, {"site": "F2", "mean": -1.17, "tensor": [[-0.81, -0.55, 0.41], [-0.5, -1.49, 0.72], [0.38, 0.74, -1.21]]}], "infrared_active_frequencies_cm-1": [111, 112, 140, 179, 205, 206, 275, 296, 297, 493, 523, 524], "permittivity_that_each_adds": [0.41, 0.37, 0.0, 0.6, 0.45, 0.43, 0.08, 0.05, 0.05, 0.34, 0.32, 0.32], "other_optical_frequencies_cm-1": [5, 12, 16, 207, 211, 214, 293, 293, 643], "highest_polar_longitudinal_frequency_cm-1": 656}, "structure": {"cell": {"a": 10.017, "b": 6.092, "c": 5.872, "beta": 122.55}, "sites": [["Ca", "2a", 0, 0, 0], ["Nb", "2d", 0, 0.5, 0.5], ["F", "4i", 0.2665, 0, 0.2531], ["F", "8j", 0.0006, 0.2624, 0.7312]], "relaxed_in": "r²SCAN", "starting_structure": "a calculated one, made by putting other elements into a structure from the Materials Project or the Crystallography Open Database and relaxing it with the learned potential PET-OMat"}, "ground_state": {"method": "r²SCAN", "program": "dft", "energy_above_hull_meV_per_atom": 28, "magnetic_order": "ferromagnetic", "kind_of_order_is_decided_in_this_method": false}, "notes_on_the_results": {"notes": ["Of the 3.43 that the ions add to the mean permittivity, 0.60 comes from the vibration at 179 cm⁻¹ (kinetic energy 67% F, 21% Ca and 12% Nb), 0.45 from that at 205 cm⁻¹ (65% F and 31% Ca) and 0.43 from that at 206 cm⁻¹ (67% F and 30% Ca). The lowest vibration that adds 0.1 or more is at 111 cm⁻¹ (94% F), and adds 0.41. The polar vibrations' mean frequency, weighted by what each adds and taken over inverse squares, is 178 cm⁻¹.", "The lowest optical vibration's kinetic energy is 100% F, and the highest one's 100% F.", "The lowest frequency is too near zero to tell whether the crystal would distort, since for such a vibration a real one under 20 cm⁻¹ can't be told from an imaginary one.", "Where the gap without exact exchange is narrow or closed, as it is here, HSE06's electronic permittivity can be far off.", "Whether it has a gap depends on its magnetic state, since it is a metal in at least one other that was tried.", "The structure's symmetry forbids piezoelectricity.", "For comparison, the crystal was relaxed again and calculated wholly in PBEsol, with a U of 3.5 eV on Nb. Its volume there is 0.1% smaller, and its space group is R-3m. Its gap on the k-mesh is then 1.90 eV. That gives a mean electronic permittivity of 2.05 and a static one of 5.66, with the lowest vibration at 22 cm⁻¹. That relaxation, and any run in PBEsol with phonons or Berry phases, count in this record's times, but not in its values.", "The remaining notes are on the crystal's structure and ground state.", "The crystal's structure is within 0.1 Å of space group R-3m.", "The crystal's relaxation began in space group Fm-3m with 8 atoms in the primitive cell, and didn't keep that symmetry.", "The magnetic order is undecided, since the lowest states are too close to rank with confidence.", "The gap depends on the order: in r²SCAN and on the same k-points, another state, with opposed spins and no net moment, has a gap that is 0.07 eV wider.", "Without a U, the gap in r²SCAN of a compound with moments on an open d shell can be several times too narrow."]}, "run_times": {"this_property": ["r²SCAN finite-difference Γ-point phonons with their ground state (8 atoms, 144 k-points, spin-polarised): 95 s on 16 vCPUs (AMD EPYC).", "r²SCAN single point with Berry-phase polarisation, 15 runs (8 atoms, 7×7×7 k-mesh, spin-polarised): 9 to 40 s each on 16 vCPUs, summing to 5.3 min.", "HSE06 single point (8 atoms, 48 k-points, spin-polarised): 20 s on 16 vCPUs (AMD EPYC).", "HSE06 DFPT permittivity and Born charges with their ground state (8 atoms, 48 k-points, further k-points of its own for the field's response, spin-polarised): 96 s on 32 vCPUs (AMD EPYC).", "PBEsol+U single point, 3 runs (spin-polarised): from 18 s (8 atoms, 252 k-points) to 27 s (32 atoms, 16 k-points) on 4 vCPUs (AMD EPYC), summing to 65 s.", "PBEsol+U single point (32 atoms, 72 k-points, spin-polarised): 25 s on 16 vCPUs (AMD EPYC).", "PBEsol+U search for the lowest filling of the orbitals (32 atoms, 9 k-points, spin-polarised, light settings): 4.0 min on 4 vCPUs (AMD EPYC).", "PBEsol+U relaxation (32 atoms, 16 k-points, spin-polarised, 9 steps): 23 s on 16 vCPUs (AMD EPYC).", "PBEsol+U single point with band energies, 2 runs (8 atoms, 252 k-points, spin-polarised): 9 s (bands at 73 k-points) and 17 s (bands at 135 k-points) on 16 vCPUs (AMD EPYC).", "PBEsol+U DFPT Γ-point phonons, permittivity and Born charges with their ground state (8 atoms, 105 k-points, further k-points of its own for the field's response, spin-polarised): 64 s on 16 vCPUs (AMD EPYC).", "Together these used 3.7 vCPU-hours."]}}